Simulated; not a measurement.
{"formula": "KNaTeCl6", "space_group": "P312", "property": "Bader charges", "method": {"name": "r²SCAN+rVV10, with Bader's analysis of the density", "program": "our DFT code", "known_error": "In our tests on over 100 crystals, our DFT code's and VASP's mean charges of an element differed by 0.01 e in the median, and by about 0.3 e at most, in perchlorates, where our DFT code's match a calculation with all the electrons."}, "notes": ["A Bader charge is not an oxidation state: in a salt it's usually smaller, and in an alloy it also counts how the atoms share the space.", "Our own script averages the atoms' charges, and gives any maximum of the density on a bond between two like atoms of a non-metal or metalloid to those atoms.", "The values leave out spin–orbit coupling.", "The remaining notes are on the crystal's structure and ground state.", "The gap of a halide in r²SCAN+rVV10 is typically 25 to 35% too narrow, by our tests.", "With spin–orbit coupling a gap in r²SCAN+rVV10 is usually too narrow, so it needn't be nearer the real one than the gap without."], "values": {"mean_charges_e": {"K": 0.88, "Na": 0.88, "Te": 1.87, "Cl": -0.6}, "mean_basin_volumes_Å3": {"K": 21.8, "Na": 9.0, "Te": 17.1, "Cl": 35.6}}, "structure": {"cell": {"a": 6.933, "c": 6.478}, "sites": [["K", "1a", 0, 0, 0], ["Na", "1d", "1/3", "2/3", 0.5], ["Te", "1f", "2/3", "1/3", 0.5], ["Cl", "6l", 0.3772, 0.0222, 0.7282]], "relaxed_in": "r²SCAN+rVV10", "starting_structure": "a calculated one from the Alexandria database"}, "ground_state": {"method": "r²SCAN+rVV10", "program": "our DFT code", "energy_above_hull_meV_per_atom": 28, "magnetic_order": "none"}, "notes_on_the_results": {"notes": ["The basins leave out 3% of the cell, where the density is under 0.001 electrons per bohr³."]}, "run_times": {"this_property": ["Our DFT code, r²SCAN+rVV10 single point with Bader charges (9 atoms, 150 k-points): 34 s on 4 vCPUs (Intel Xeon)."]}}